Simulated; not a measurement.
{"formula": "BaCu2V2O8", "space_group": "P-1", "property": "relaxed structure and formation energy", "method": {"name": "r²SCAN", "program": "dft", "known_error": "On oxides and halides in our tests, it missed measured formation enthalpies by 0.07 eV per atom and volumes by 1% on average. Its competing phases and elements may have used any of our builds. Put on one zero, their energies agreed within 0.13 meV per atom in nine of ten, but about one magnetic run in fifty ended in another state."}, "notes": ["A learned potential took the relaxation's first steps, and DFT finished it. No distortion of lower symmetry was looked for, except any that an order of spins or orbitals brings, so the crystal may be unstable against one.", "The hull is built from a list of measured and predicted phases of these elements, in the same method. Most of those were relaxed by a learned potential and then loosely by DFT, which in a few left the potential's cell as it was.", "In our tests the cohesive energies of 22 transition metals missed by 0.4 eV per atom on average, and a compound carries its elements' errors in proportion.", "A label such as O1 counts that element's sites, in the structure's order.", "The formation energy is relative to bcc Ba, fcc Cu, bcc V and O₂ molecules.", "r²SCAN can choose the wrong magnetic order, or give one to a crystal that really has none."], "caution": "Some of these results are doubtful; see the notes after them.", "structure": {"cell": {"a": 4.942, "b": 5.002, "c": 7.907, "alpha": 88.12, "beta": 73.25, "gamma": 64.84}, "sites": [["Ba", "1a", 0, 0, 0], ["Cu", "2i", 0.3359, 0.8238, 0.4855], ["V", "2i", 0.186, 0.4017, 0.272], ["O", "2i", 0.1498, 0.7519, 0.3197], ["O", "2i", 0.1777, 0.5979, 0.6551], ["O", "2i", 0.3026, 0.3364, 0.0525], ["O", "2i", 0.4648, 0.1083, 0.35]], "relaxed_in": "r²SCAN", "before_relaxation": {"source": "a calculated one from the Open Quantum Materials Database", "space_group": "R-3", "cell": {"a": 5.02, "c": 22.222}, "sites": [["Ba", "3a", 0, 0, 0], ["Cu", "6c", 0, 0, 0.17], ["V", "6c", 0, 0, 0.4243], ["O", "6c", 0, 0, 0.3485], ["O", "18f", 0.0027, 0.3244, 0.1136]]}}, "values": {"formation_energy_eV_per_atom": -2.196, "energy_above_hull_meV_per_atom": 17, "cohesive_energy_eV_per_atom": 5.42, "band_gap_eV": 1.32, "gap_is_direct": true, "least_direct_gap_eV": 1.32, "density_g_per_cm3": 4.87, "volume_Å3_per_atom": 12.96, "magnetic_order": "antiferromagnetic", "kind_of_order_is_decided_in_this_method": true, "net_moment_μB_per_formula_unit": 0.0, "dimensions_of_bonding": 3, "is_polar": false, "nearest_neighbours_Å": {"V–O": 1.66, "Cu–O": 1.92, "Ba–O": 2.79}, "neighbours": {"Ba": "12 O at 2.79 to 3.12 Å [distorted BaO₁₂ cuboctahedron]", "Cu": "6 O (4 at 1.92 to 1.96 and 2 at 2.40 to 2.53 Å) [CuO₆ octahedron, uneven bonds, angles 81 to 98°]", "V": "4 O at 1.66 to 1.77 Å [VO₄ tetrahedron, angles 106 to 115°]", "O1 and O2": "1 V at 1.72 to 1.73 Å, 2 Cu (1 at 1.92 to 1.93 and 1 at 2.40 to 2.53 Å) and 1 Ba at 2.93 to 3.12 Å", "O3": "1 V at 1.66 Å and 3 Ba (1 at 2.79, 1 at 3.03 and 1 at 3.08 Å)", "O4": "1 V at 1.77 Å, 2 Cu at 1.96 Å and 1 Ba at 3.10 Å"}, "shortest_distances_of_other_pairs_Å": {"Cu–Cu": 2.91, "Cu–V": 3.18, "V–V": 3.5, "Ba–V": 3.54, "Ba–Cu": 3.9}, "lowest_mixture_of_other_formulas": [{"formula": "BaCuV2O7", "space_group": "Pnma", "share_of_atoms": 0.846, "formation_energy_eV_per_atom": -2.476, "structure_is_from": "the Materials Project"}, {"formula": "CuO", "space_group": "C2/c", "share_of_atoms": 0.154, "formation_energy_eV_per_atom": -0.771, "structure_is_from": "the Materials Project"}], "energy_above_that_mixture_meV_per_atom": 17}, "measured": ["Measured on BaV2Cu2O8 (I-42d): volume 12.72 Å³/atom (diffraction)."], "notes_on_the_results": {"notes": ["The crystal's relaxation began in space group R-3 with 13 atoms in the primitive cell, and didn't keep that symmetry.", "Through its 12 O, Ba shares faces with 2 Cu, edges with 6 Ba and 6 V, and corners with 6 Cu. Through its 6 O, Cu shares a face with 1 Ba, edges with 3 Cu, and corners with 3 Ba and 6 V. Through its 4 O, V shares edges with 3 Ba, and corners with 6 Cu.", "Another structure of this formula, a measured one (COD 2002467) in space group I-42d, lies 16 meV per atom below the crystal. That structure has a formation energy of −2.213 eV per atom and 12.8 Å³ per atom, and is listed with 52 atoms in its primitive cell. On its own mesh of k-points, that structure's gap is 1.3 eV in r²SCAN (a full calculation may find another magnetic order, and a gap that differs by about 1 eV).", "Against the structure on which the magnetic orders were first compared, the lowest one's relaxation strains the crystal by up to 8.9% and shifts atoms by up to 0.26 Å.", "The band gap is direct, at a point near k = (0.2, −0.16, 0.15). The valence bands are as high at a point near k = (−0.17, 0.19, 0.36), to within 0.01 eV. Here k is in the reciprocal axes of the conventional cell.", "Without a U, the gap in r²SCAN of a compound with moments on an open d shell can be several times too narrow."]}, "run_times": {"relaxation_and_ground_state": ["The learned potential PET-OMat, first guess at the structure, which DFT may not use (13 atoms): 9 s on 4 vCPUs (AMD EPYC).", "r²SCAN single point, 2 runs (13 atoms): 6 s (64 k-points, spin-polarised) and 9 s (196 k-points, light settings) on 4 vCPUs (AMD EPYC).", "r²SCAN single point, 23 runs (spin-polarised): from 6 s (13 atoms, 196 k-points, light settings) to 3.0 min (52 atoms, 216 k-points) on 16 vCPUs (AMD EPYC), summing to 14 min.", "r²SCAN relaxation, 5 runs (spin-polarised): from 15 s (13 atoms, 256 k-points, 7 steps) to 8.3 min (52 atoms, 216 k-points, 5 steps) on 16 vCPUs (AMD EPYC), summing to 15 min.", "r²SCAN single point with band energies, 3 runs (13 atoms, 224 k-points, spin-polarised): from 30 s (bands at 15 k-points) to 60 s (bands at 231 k-points) on 16 vCPUs (AMD EPYC), summing to 2.0 min.", "Together these used 8.3 vCPU-hours."]}}